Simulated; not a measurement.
{"formula": "NiTcF6", "space_group": "R-3", "property": "Bader charges", "method": {"name": "r²SCAN+U (U = 2.4 eV on Ni), with Bader's analysis of the density", "program": "our DFT code", "known_error": "In our tests on over 100 crystals, our DFT code's and VASP's mean charges of an element differed by 0.01 e in the median, and by about 0.3 e at most, in perchlorates, where our DFT code's match a calculation with all the electrons."}, "notes": ["A Bader charge is not an oxidation state: in a salt it's usually smaller, and in an alloy it also counts how the atoms share the space.", "Our own script averages the atoms' charges, and gives any maximum of the density on a bond between two like atoms of a non-metal or metalloid to those atoms.", "The remaining notes are on the crystal's structure and ground state.", "r²SCAN+U can choose the wrong magnetic order, or give one to a crystal that really has none."], "caution": "The crystal's structure or ground state is in some doubt; see the notes after the results.", "values": {"mean_charges_e": {"Ni": 1.55, "Tc": 2.46, "F": -0.67}, "mean_basin_volumes_Å3": {"Ni": 8.7, "Tc": 10.4, "F": 13.7}}, "structure": {"cell": {"a": 5.055, "c": 13.726}, "sites": [["Ni", "3a", 0, 0, 0], ["Tc", "3b", 0, 0, 0.5], ["F", "18f", 0.0054, 0.3708, 0.2488]], "relaxed_in": "r²SCAN+U (U = 2.4 eV on Ni)", "starting_structure": "a calculated one from the Open Quantum Materials Database"}, "ground_state": {"method": "r²SCAN+U", "program": "our DFT code", "energy_above_hull_meV_per_atom": 0, "magnetic_order": "ferrimagnetic"}, "notes_on_the_results": {"notes": ["The remaining notes are on the crystal's structure and ground state.", "The crystal has moments on Tc, which has no U, and in our tests on such compounds the gap in r²SCAN+U was typically a third of HSE06's."]}, "run_times": {"this_property": ["Our DFT code, r²SCAN+U single point with Bader charges (8 atoms, 432 k-points, spin-polarised): 1.7 min on 4 vCPUs (Intel Xeon)."]}}